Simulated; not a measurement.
{"formula": "C4H12Cl2PdS2", "space_group": "P2_1/c", "property": "refractive index and optical absorption", "method": {"name": "r²SCAN+rVV10 by independent particles, moved to HSE06's gap, without excitons, local fields, phonons or spin–orbit coupling", "program": "dft", "known_error": "In our tests on three crystals of molecules or rare-gas atoms the refractive index was 6 to 9% too high, partly because their relaxed cells are denser than the measured ones."}, "notes": ["If this gap lies between the filled and the empty d levels of Pd, excitations within that shell can absorb light far below it.", "The onsets rest on HSE06's gap, which is too narrow in such crystals, and leave out excitons, which lower a real edge and so take back much of that error, or reverse it. In our two tests, that gap lay 0.3 and 0.4 eV above the measured edge of absorption.", "The remaining notes are on the crystal's structure and ground state.", "In a crystal of molecules, the gap in r²SCAN+rVV10 was typically 35 to 45% narrower than by G₀W₀ in our tests."], "values": {"refractive_index_at_long_wavelengths": 1.84, "electronic_permittivity": 3.39, "refractive_index_at_589_nm": 1.89, "refractive_index_at_589_nm_by_polarisation": {"along b": 1.83, "at 23° from a": 1.86, "at 53° from c": 1.98}, "birefringence_at_long_wavelengths": 0.12, "birefringence_at_589_nm": 0.147, "abbe_number": 21, "onset_of_direct_absorption_at_1_per_μm_eV": 3.68, "onset_above_band_gap_eV": 0.1, "onset_of_direct_absorption_at_10_per_μm_eV": 4.15, "direct_absorption_at_589_nm_per_μm": 0, "efficiency_of_an_ideal_solar_cell_0.5_μm_thick_by_direct_absorption_percent": 0.6}, "structure": {"cell": {"a": 8.326, "b": 5.886, "c": 11.051, "beta": 120.11}, "sites": [["Pd", "2a", 0, 0, 0], ["C", "4e", 0.2123, 0.0515, 0.6846], ["C", "4e", 0.3079, 0.0602, 0.3435], ["H", "4e", 0.1025, 0.5627, 0.1128], ["H", "4e", 0.2636, 0.5973, 0.8697], ["H", "4e", 0.2923, 0.5302, 0.2863], ["H", "4e", 0.3012, 0.1003, 0.6429], ["H", "4e", 0.3675, 0.1752, 0.433], ["H", "4e", 0.4051, 0.0269, 0.307], ["S", "4e", 0.1048, 0.1997, 0.2082], ["Cl", "4e", 0.2995, 0.5486, 0.5422]], "relaxed_in": "r²SCAN+rVV10", "starting_structure": "a measured one from the Crystallography Open Database"}, "ground_state": {"method": "r²SCAN+rVV10", "program": "dft", "energy_above_hull_meV_per_atom": 23, "magnetic_order": "none"}, "notes_on_the_results": {"notes": ["Every transition is moved up by 1.26 eV, which makes the least direct gap 3.63 eV, as in HSE06. The band gap in HSE06 is 3.59 eV, and without phonons nothing is absorbed between the two.", "The transition across r²SCAN+rVV10's least direct gap, at Γ, is forbidden or nearly so: its Kane energy 2|p|²/m is under 0.01 eV. The first transition at that point whose mean Kane energy is 1 eV or more lies 1.89 eV higher.", "Some polarisation reaches 1 per μm at 3.65 eV, and at 3.77 eV all of them do, a spread of 0.12 eV. The first polarisation lies at 24° from c and the last along b, 90° apart.", "Up to 11 eV, the mean ε₂, smoothed by 0.1 eV, has 5 peaks, of which the lowest in energy and the most prominent are 4.9 at 4.7 eV, 3.4 at 5.8 eV, 2.1 at 7.3 eV and 3.2 at 10.2 eV."]}, "run_times": {"this_property": ["HSE06 single point with band energies (42 atoms, 24 k-points, bands at 4 k-points): 33 s on 16 vCPUs (AMD EPYC).", "r²SCAN+rVV10 single point with independent-particle optics (42 atoms, 36 k-points, 18-point k-mesh for the optics, 191 bands, k·p interpolation between the k-points): 33 s on 16 vCPUs (AMD EPYC).", "r²SCAN+rVV10 single point with independent-particle optics (42 atoms, 36 k-points, 1 k-point for the optics, 66 empty bands): 20 s on 16 vCPUs (AMD EPYC).", "Together these used 23 vCPU-minutes."]}}